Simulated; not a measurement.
{"formula": "BeSe", "space_group": "F-43m", "property": "point defect", "of": {"defect": "Al on Be's site"}, "method": {"name": "r²SCAN supercell at one k-point, searched from several starting structures in PBEsol, corrected for its size, and set against HSE06's band edges", "program": "VASP 6.6.1, with our DFT code for the band edges and the permittivity, and pydefect 0.10.1 for the correction", "known_error": "Twenty donors' levels were 0.15 eV from measured ones on average, but the seven deeper than 0.1 eV were 0.4 off and the worst 1.4; formation energies were 0.5 eV off for Schottky and Frenkel pairs, nearly all in halides, and a like calculation of neutral oxygen vacancies was 0.8 eV off."}, "notes": ["Charges from +1 to −1 were calculated, in a supercell of 54 atoms whose images lie 11.0 Å apart. There, at one mean-value k-point, away from Γ, VASP relaxed ten defect structures with PBEsol, and then, with r²SCAN, the best at each charge that the defect held. A relaxation stops, often at its first step in the second functional, once it is predicted to gain under 4 meV more in the first or 8 meV in the second, and that gain is counted. One that runs out of steps may have up to 50 meV left. The size correction (after Kumagai and Oba) uses a static permittivity of 7.5.", "The remaining notes are on the crystal's structure and ground state.", "The gap in r²SCAN is typically 20 to 30% too narrow, by our tests."], "caution": "Some of these results are doubtful; see the notes after them.", "values": {"host_band_gap_eV": 3.49, "stable_charges": [1, 0], "further_charges_may_be_stable": true, "transition_levels": [{"charges": "+1/0", "above_valence_band_eV": null, "below_conduction_band_eV": null}], "formation_energy_with_fermi_level_at_valence_band_top_eV": {"+1": -1.41, "0": null, "-1": 5.79}, "formation_energy_with_fermi_level_in_mid_gap_eV": 0.34, "growth_for_these_energies": {"favours_the_defect": "most", "chemical_potentials_from_elements_at_0_K_eV": {"Al": 0.0, "Be": -0.18}, "in_equilibrium_with": ["elemental Al", "solid BeAl₂Se₄ (structure by analogy)"]}}, "structure": {"cell": {"a": 5.162}, "sites": [["Be", "4a", 0, 0, 0], ["Se", "4c", 0.25, 0.25, 0.25]], "relaxed_in": "r²SCAN", "starting_structure": "a calculated one from the Materials Project"}, "ground_state": {"method": "r²SCAN", "program": "our DFT code", "energy_above_hull_meV_per_atom": 0, "magnetic_order": "none"}, "notes_on_the_results": {"notes": ["Aligned by the mean electrostatic potential, HSE06's valence-band top lies 0.33 eV below r²SCAN's, and its conduction-band bottom 0.04 eV above r²SCAN's, whose gap is 3.12 eV with the supercell's settings. Unless it is said below, a deep level stays put while those edges move, so its depth changes by that edge's shift.", "The level (+1/0) isn't settled: at a charge of 0, the search for a trapped electron found only one that has at most a quarter of its orbital on any one atom, and whose depth this method can't give. It isn't known whether the defect can turn negative.", "At a charge of +1, it has 4 Se at 2.36 Å, where Be had 4 Se at 2.24 Å.", "At a charge of −1 it or the atoms near it can rearrange, but the best such structure that was found misses being stable by 0.30 eV where it comes nearest: it has 3 Se at 2.39 Å and 3 Be at 2.61 to 2.69 Å, where Be had 4 Se at 2.24 Å, and lies 1.3 Å off the site.", "These further numbers aren't settled. By r²SCAN's own states, at +1, 0 and −1, (+1/0) lies 0.08 eV inside the conduction band. At a charge of 0 the search for a trapped electron found one that is bound by 0.15 eV, but only 23% of it lies on its leading atom. The distortion that traps the electron costs 0.63 eV, so that its light would peak at 2.71 eV.", "These numbers aren't settled, and are only for information. With the Fermi level at the valence-band top, the formation energy came out at 2.00 eV or less at a charge of 0. A bound isn't a run's energy, but that of the next charge with a weakly bound carrier added.", "With the Fermi level less than 1.41 eV above the valence-band top its energy is below zero, so it would form until it had pushed the Fermi level back.", "Only the nearest neighbours are listed, so longer bonds may be left out. HSE06 often makes so wide a gap too narrow, by a few tenths of an eV or, in the widest, by over 2 eV, so levels may lie further from one edge or both than is given, and one just inside the true gap may be missed. The edges' error also passes into the formation energies of charged states, and of those with a shallow or localised carrier."]}, "run_times": {"this_property": ["Our DFT code, r²SCAN single point (2 atoms, 7×7×7 k-mesh): 6 s on 4 vCPUs (Intel Xeon).", "Our DFT code, HSE06 single point with band energies (2 atoms, 5×5×5 k-mesh, bands at 2 k-points): 7 s on 16 vCPUs (Intel Xeon).", "Our DFT code, r²SCAN single point with band energies (2 atoms, 8×8×8 k-mesh, bands at 4 k-points): 5 s on 4 vCPUs (Intel Xeon).", "Our DFT code, r²SCAN DFPT Γ-point phonons, permittivity and Born charges with their ground state (2 atoms, 7×7×7 k-mesh, 7×7×7 k-mesh for the density and further k-points of its own for the field's response): 4 s on 4 vCPUs (AMD EPYC).", "pydefect, finite-size charge corrections, 12 runs: 2 to 3 s each on 4 vCPUs (AMD EPYC), summing to 25 s.", "Its runs, timed or not, include those on the perfect crystal, and any on an element, but not those behind its hull of competing phases."]}}